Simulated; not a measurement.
{"formula": "TaNbW4", "space_group": "C2/m", "property": "relaxed structure and formation energy", "method": {"name": "r²SCAN", "program": "dft", "known_error": "On alloys and other crystals with few anions or none in our tests, it missed measured formation enthalpies by 0.05 eV per atom and volumes by 1.5% on average. Its competing phases and elements may have used any of our builds. Put on one zero, their energies agreed within 0.13 meV per atom in nine of ten, but about one magnetic run in fifty ended in another state."}, "notes": ["A learned potential took the relaxation's first steps, and DFT finished it. No distortion of lower symmetry was looked for, except any that an order of spins or orbitals brings, so the crystal may be unstable against one.", "The values with spin–orbit coupling rest on a further run, with no atom moved. All the others leave it out.", "The hull is built from a list of measured and predicted phases of these elements, in the same method. Most of those were relaxed by a learned potential and then loosely by DFT, which in a few left the potential's cell as it was.", "In our tests the cohesive energies of 22 transition metals missed by 0.4 eV per atom on average, and a compound carries its elements' errors in proportion.", "The states at the Fermi level are averaged over about 0.1 eV.", "A label such as W1 counts that element's sites, in the structure's order.", "The formation energy is relative to bcc Ta, bcc Nb and bcc W.", "Our list of phases has no other structure of this formula, so none was compared."], "structure": {"cell": {"a": 10.175, "b": 3.2, "c": 6.401, "beta": 108.33}, "sites": [["Ta", "2a", 0, 0, 0], ["Nb", "2c", 0, 0, 0.5], ["W", "4i", 0.3291, 0, 0.1648], ["W", "4i", 0.3299, 0, 0.6647]], "relaxed_in": "r²SCAN", "before_relaxation": {"source": "a calculated one from the Alexandria database", "space_group": "C2/m", "cell": {"a": 10.214, "b": 3.217, "c": 6.434, "beta": 108.32}, "sites": [["Ta", "2a", 0, 0, 0], ["Nb", "2c", 0, 0, 0.5], ["W", "4i", 0.3296, 0, 0.165], ["W", "4i", 0.3301, 0, 0.665]]}}, "values": {"formation_energy_eV_per_atom": -0.09, "energy_above_hull_meV_per_atom": 0, "cohesive_energy_eV_per_atom": 7.8, "band_gap_eV": 0.0, "states_at_fermi_level_per_eV_per_atom": 0.36, "unenhanced_sommerfeld_coefficient_mJ_per_K2_per_mol_of_atoms": 0.85, "density_g_per_cm3": 16.94, "volume_Å3_per_atom": 16.49, "magnetic_order": "none", "formation_energy_with_spin_orbit_eV_per_atom": -0.081, "band_gap_with_spin_orbit_eV": 0.0, "states_at_fermi_level_with_spin_orbit_per_eV_per_atom": 0.42, "dimensions_of_bonding": 3, "is_polar": false, "nearest_neighbours_Å": {"W–W": 2.73, "Nb–W": 2.8, "Ta–W": 2.8}, "neighbours": {"Ta": "10 W (8 at 2.80 and 2 at 3.18 Å), 2 Ta at 3.20 Å and 2 Nb at 3.20 Å", "Nb": "10 W (8 at 2.80 and 2 at 3.19 Å), 2 Nb at 3.20 Å and 2 Ta at 3.20 Å", "W1": "9 W (4 at 2.73 to 2.74 and 5 at 3.20 to 3.29 Å), 2 Nb at 2.80 Å and 3 Ta (2 at 2.80 and 1 at 3.18 Å)", "W2": "9 W (4 at 2.74, 4 at 3.20 and 1 at 3.29 Å), 3 Nb (2 at 2.80 and 1 at 3.19 Å) and 2 Ta at 2.80 Å"}, "lowest_mixture_of_other_formulas": [{"formula": "TaW2", "space_group": "I4/mmm", "share_of_atoms": 0.5, "formation_energy_eV_per_atom": -0.119, "structure_is_from": "OQMD"}, {"formula": "NbW3", "space_group": "Fm-3m", "share_of_atoms": 0.333, "formation_energy_eV_per_atom": -0.062, "structure_is_by_analogy": true}, {"formula": "NbW", "space_group": "Fd-3m", "share_of_atoms": 0.167, "formation_energy_eV_per_atom": -0.058, "structure_is_from": "OQMD"}], "energy_above_that_mixture_meV_per_atom": 0}, "notes_on_the_results": {"notes": ["The relaxed crystal is itself among the listed phases, one from Alexandria.", "No lower state came from starting with parallel spins."]}, "run_times": {"relaxation_and_ground_state": ["The learned potential PET-MAD, first guess at the structure, which DFT may not use (6 atoms): 10 s on 4 vCPUs (AMD EPYC).", "r²SCAN single point, 5 runs (6 atoms): from 10 s (120 k-points, spin-polarised) to 30 s (972 k-points) on 4 vCPUs (AMD EPYC), summing to 87 s.", "r²SCAN relaxation, 2 runs (6 atoms): 12 s (400 k-points, 6 steps) and 22 s (972 k-points, 5 steps) on 16 vCPUs (AMD EPYC).", "r²SCAN single point with band energies (6 atoms, 480 k-points, bands at 593 k-points): 12 s on 16 vCPUs (AMD EPYC).", "r²SCAN single point with density of states (6 atoms, 225 k-points, 1,800-point k-mesh for the density of states): 10 s on 16 vCPUs (AMD EPYC).", "r²SCAN+SOC single point with density of states (6 atoms, 225 k-points, 1,800-point k-mesh for the density of states): 30 s on 16 vCPUs (AMD EPYC).", "Together these used 29 vCPU-minutes."]}}